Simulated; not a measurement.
{"material": "Ti₂Pd on β-Ga₂O₃(100)", "family": "contacts to zinc oxide and gallium oxide", "design": {"semiconductor": "beta-Ga2O3", "face": "(100)", "contact": "Ti2Pd"}, "name": "Ti₂Pd on β-Ga₂O₃(100)", "semiconductor": "beta-Ga2O3", "semiconductor_face": "(100)", "contact": "Ti2Pd", "contact_structure": "relaxed from COD 1522585", "contact_space_group": "I4/mmm", "spin": "none, so any magnetic order is left out", "terminating_element": null, "segregated_element": null, "method": "Periodic cells of alternating semiconductor and contact, each with two interfaces and its own orientation of the contact, which takes the strain. The learned potential PET-MAD chose each cell's endings and arrangement. The DFT code then relaxed all but the semiconductor's middle in r²SCAN (PAW, 480 eV). A barrier joins r²SCAN's Fermi level to the bulk's HSE06 band edges through the electrostatic potential in that middle. It and the interface energy are means of the cell's two interfaces. The interface energy is against the bulk semiconductor and the strained contact, whose strain energy is the learned potential's, at the chemical potentials given, which are in the middle of any range that is left free, and against the pure element for any added atoms. That with no reservoir has each cell at the potentials that favour it least, of those that the two crystals allow. A relaxation has settled once its forces are under 0.12 eV/Å and the next step promises under 0.03 eV, or once they are under 0.35 eV/Å and two steps have gained under 0.03 eV.", "check_against_measurements": {"summary": "This method failed its comparison with measurements on such contacts. Against published electron barriers of 28 contacts on ZnO and β-Ga₂O₃, it was 0.57 eV off (root mean square), and 0.28 eV too low on average. The difference between two contacts was 0.75 eV off, which is worse than the 0.25 eV of predicting none, as it makes barriers vary with the metal far more than measured ones do. Compounds and interface energies are unchecked. That comparison came before the search was made to favour stoichiometric faces, and a rerun of most of its cases was still worse than predicting none. The calculated gaps of ZnO and β-Ga₂O₃ are only 2.50 and 4.19 eV, against a measured 3.35 (as quoted in Allen's thesis, University of Canterbury, 2008) and 4.88 (as quoted by Mock et al., Physical Review B 96, 245205, 2017), so hole barriers are probably too low. So these values are this method's, and aren't known to be a real contact's.", "properties": {}}, "notes": ["every interface is clean and at 0 K; the search lets the outer 3 to 4 Å of each crystal mix, which for a reactive metal can take up most or all of the contact, as that may be only 11 Å thick", "the search is short and can miss the lowest arrangement, and the barriers have no image lowering or band bending", "the k-mesh is shifted to leave out the zone's centre, so states at a band's very edge aren't sampled; a negative barrier means that the Fermi level lies in the band, and its size is rough", "in choosing the cells, any more or less O than a stoichiometric face has was priced at whichever end of the semiconductor's range of chemical potentials favours it least"], "caution": "Some of these results are doubtful; see the notes after them.", "electron_barrier_eV": -0.0, "hole_barrier_eV": 4.19, "hse06_band_gap_eV": 4.19, "interface_energy_J_per_m2": -2.95, "interface_energy_with_no_reservoir_J_per_m2": -1.56, "values_are": "means over the cells", "cells_without_a_result": 0, "barrier_standard_error_eV": 0.27, "barrier_standard_error_is": "from the 0.27 eV by which such a contact's cells usually scatter", "chemical_potentials_against_the_elements_eV": {"Ga": -2.61, "O": -1.74, "Ti": -0.35, "Pd": -0.7}, "cells": [{"contact_face": "(001)", "contact_strains_percent": [-2.0, -6.4], "area_angstrom2": 35.3, "formula": "Ga35O55Pd12Ti29", "electron_barrier_eV": -0.0, "hole_barrier_eV": 4.19, "interface_energy_J_per_m2": -2.95, "rough_electron_barriers_at_the_semiconductors_upper_and_lower_faces_from_the_field_in_its_middle_eV": [0.17, -0.17], "k_mesh": [6, 4, 1], "largest_force_eV_per_angstrom": 0.117, "relaxation_settled": true, "thickest_mixed_layer_angstrom": 2.8, "contact_atoms": 41, "contact_atoms_over_3.6_angstrom_from_the_semiconductors": 18, "structure_from_the_learned_potential": {"lattice_angstrom": [[0.0, 5.808, 0.0], [-6.077, 0.0, 0.0], [0.456, 1.622, 45.27]], "species": ["Ga", "Ti", "Ti", "Ti", "Ti", "Ti", "Ti", "Ti", "O", "O", "O", "O", "O", "O", "O", "Ga", "Ga", "Ga", "Ga", "O", "O", "O", "O", "Ga", "Ga", "Ga", "Ga", "O", "O", "O", "O", "O", "O", "O", "O", "Ga", "Ga", "Ga", "Ga", "O", "O", "O", "O", "Ga", "Ga", "Ga", "Ga", "O", "O", "O", "O", "O", "O", "O", "O", "Ga", "Ga", "Ga", "Ga", "O", "O", "O", "O", "Ga", "Ga", "Ga", "Ga", "O", "O", "O", "O", "O", "O", "O", "O", "Ga", "Ga", "Ga", "Ga", "O", "O", "O", "O", "Ga", "Ga", "Ga", "Ga", "O", "O", "O", "O", "O", "O", "Ti", "Ti", "Ga", "Ti", "O", "O", "Ti", "Ti", "Ti", "Ga", "Pd", "Pd", "Pd", "Pd", "Ti", "Ti", "Ti", "Ti", "Ti", "Ti", "Ti", "Ti", "Pd", "Pd", "Pd", "Pd", "Ti", "Ti", "Ti", "Ti", "Ti", "Ti", "Ti", "Ti", "Pd", "Pd", "Pd", "Pd"], "cartesian_positions_angstrom": [[-3.032, 2.924, -15.301], [-3.037, 0.018, -15.199], [-6.072, 2.927, -15.168], [0.002, 0.02, -15.148], [-4.531, 1.447, -13.181], [-1.538, 1.444, -13.181], [-4.533, 4.402, -13.176], [-1.538, 4.401, -13.179], [-3.035, 0.02, -13.048], [-6.073, 0.019, -12.994], [-3.038, 2.926, -12.707], [-1.53, 1.567, -11.049], [-4.538, 1.566, -11.048], [-1.533, 4.276, -11.03], [-4.539, 4.278, -11.029], [-6.075, 2.922, -10.99], [-3.038, 2.919, -10.772], [-1.511, 0.022, -10.004], [-4.559, 0.022, -10.002], [0.0, 2.902, -9.022], [0.003, 0.055, -9.003], [-3.034, 0.049, -9.004], [-3.038, 2.896, -8.912], [-4.589, 2.917, -7.884], [-1.486, 2.917, -7.883], [-3.037, 5.737, -7.038], [0.001, 5.746, -7.032], [-4.563, 4.532, -7.035], [-1.51, 4.531, -7.034], [-4.564, 1.34, -6.915], [-1.509, 1.34, -6.914], [-3.038, 0.147, -5.087], [0.001, 0.15, -5.077], [-3.038, 2.77, -4.931], [0.0, 2.77, -4.931], [-1.519, 1.561, -4.864], [-4.557, 1.561, -4.864], [-3.038, 4.38, -4.054], [0.0, 4.38, -4.054], [-1.519, 4.423, -3.02], [-4.557, 4.423, -3.02], [-1.519, 1.426, -2.931], [-4.557, 1.426, -2.931], [0.0, 1.469, -1.897], [-3.038, 1.469, -1.897], [-1.519, 4.288, -1.087], [-4.557, 4.288, -1.087], [0.0, 3.079, -1.02], [-3.038, 3.079, -1.02], [0.0, 5.69, -0.913], [-3.038, 5.69, -0.913], [-1.519, 4.504, 0.913], [-4.557, 4.504, 0.913], [-1.519, 1.308, 1.02], [-4.557, 1.308, 1.02], [0.0, 0.099, 1.087], [-3.038, 0.099, 1.087], [-1.519, 2.918, 1.897], [-4.557, 2.918, 1.897], [0.0, 2.961, 2.931], [-3.038, 2.961, 2.931], [0.0, 5.772, 3.02], [-3.038, 5.772, 3.02], [-4.557, 0.006, 4.054], [-1.519, 0.006, 4.054], [0.0, 2.826, 4.864], [-3.038, 2.826, 4.864], [-4.557, 1.616, 4.931], [-1.519, 1.616, 4.931], [-4.557, 4.231, 5.07], [-1.519, 4.232, 5.072], [0.001, 3.048, 6.911], [-3.039, 3.049, 6.908], [-3.041, 5.655, 6.989], [-6.076, 5.653, 6.989], [-4.558, 4.449, 7.035], [-1.521, 4.451, 7.04], [-6.073, 1.453, 7.841], [-3.045, 1.457, 7.842], [-1.52, 1.446, 8.898], [-4.559, 1.448, 8.915], [-4.552, 4.364, 9.007], [-1.52, 4.38, 9.02], [-6.067, 4.371, 10.023], [-3.042, 4.39, 10.039], [-1.536, 1.528, 10.785], [-4.557, 1.548, 10.818], [-3.044, 2.767, 10.931], [-0.02, 2.76, 10.948], [-6.044, 0.121, 11.073], [-3.033, 0.134, 11.1], [-1.487, 1.347, 12.769], [-4.536, 1.49, 12.909], [-6.007, 0.047, 13.181], [-3.057, 0.176, 13.298], [-4.41, 3.586, 13.35], [-1.093, 2.915, 13.791], [-1.364, 4.88, 14.235], [-4.563, 5.607, 14.662], [-4.96, 1.734, 15.291], [-2.909, 4.534, 15.568], [-5.873, 4.546, 15.673], [-2.319, 1.702, 15.889], [-4.15, 3.095, 17.503], [-1.032, 0.19, 17.484], [-1.0, 3.1, 17.483], [-4.127, 0.22, 17.595], [-2.542, 4.546, 19.159], [-5.612, 4.555, 19.224], [-2.575, 1.653, 19.231], [-5.634, 1.651, 19.28], [-4.069, 3.12, 21.08], [-1.079, 3.118, 21.109], [-4.069, 0.178, 21.088], [-1.08, 0.178, 21.102], [-5.606, 1.649, 22.793], [-2.582, 1.649, 22.871], [-5.608, 4.554, 22.869], [-2.582, 4.554, 22.945], [-4.114, 3.079, 24.648], [-1.038, 3.078, 24.645], [-4.114, 0.211, 24.652], [-1.038, 0.21, 24.647], [-5.614, 1.646, 26.594], [-2.575, 1.646, 26.538], [-5.614, 4.546, 26.516], [-2.576, 4.546, 26.499], [-1.044, 0.194, 28.312], [-4.109, 0.195, 28.31], [-1.044, 3.096, 28.318], [-4.109, 3.097, 28.322]]}, "structure_relaxed_in_r2scan": {"lattice_angstrom": [[0.0, 5.808, 0.0], [-6.077, 0.0, 0.0], [0.458, 1.627, 45.337]], "species": ["Ga", "Ti", "Ti", "Ti", "Ti", "Ti", "Ti", "Ti", "O", "O", "O", "O", "O", "O", "O", "Ga", "Ga", "Ga", "Ga", "O", "O", "O", "O", "Ga", "Ga", "Ga", "Ga", "O", "O", "O", "O", "O", "O", "O", "O", "Ga", "Ga", "Ga", "Ga", "O", "O", "O", "O", "Ga", "Ga", "Ga", "Ga", "O", "O", "O", "O", "O", "O", "O", "O", "Ga", "Ga", "Ga", "Ga", "O", "O", "O", "O", "Ga", "Ga", "Ga", "Ga", "O", "O", "O", "O", "O", "O", "O", "O", "Ga", "Ga", "Ga", "Ga", "O", "O", "O", "O", "Ga", "Ga", "Ga", "Ga", "O", "O", "O", "O", "O", "O", "Ti", "Ti", "Ga", "Ti", "O", "O", "Ti", "Ti", "Ti", "Ga", "Pd", "Pd", "Pd", "Pd", "Ti", "Ti", "Ti", "Ti", "Ti", "Ti", "Ti", "Ti", "Pd", "Pd", "Pd", "Pd", "Ti", "Ti", "Ti", "Ti", "Ti", "Ti", "Ti", "Ti", "Pd", "Pd", "Pd", "Pd"], "cartesian_positions_angstrom": [[-3.045, 2.925, -15.272], [-3.043, 0.021, -15.137], [-6.07, 2.927, -15.14], [0.004, 0.021, -15.1], [-4.533, 1.458, -13.197], [-1.538, 1.458, -13.2], [-4.535, 4.395, -13.194], [-1.538, 4.395, -13.198], [-3.037, 0.022, -12.985], [-6.075, 0.022, -12.974], [-3.036, 2.928, -12.674], [-1.536, 1.578, -10.997], [-4.536, 1.578, -10.996], [-1.538, 4.273, -10.983], [-4.534, 4.273, -10.981], [-6.074, 2.924, -11.022], [-3.036, 2.923, -10.757], [-1.514, 0.025, -9.988], [-4.558, 0.026, -9.987], [0.002, 2.905, -8.982], [0.002, 0.052, -8.964], [-3.036, 0.05, -8.959], [-3.036, 2.902, -8.877], [-4.589, 2.922, -7.878], [-1.484, 2.922, -7.877], [-3.036, 5.731, -7.031], [0.002, 5.742, -7.029], [-4.563, 4.525, -6.981], [-1.51, 4.525, -6.98], [-4.563, 1.342, -6.881], [-1.509, 1.342, -6.881], [-3.038, 0.156, -5.05], [0.0, 0.159, -5.042], [-3.038, 2.77, -4.931], [0.0, 2.77, -4.931], [-1.519, 1.561, -4.864], [-4.557, 1.561, -4.864], [-3.038, 4.38, -4.054], [0.0, 4.38, -4.054], [-1.519, 4.423, -3.02], [-4.557, 4.423, -3.02], [-1.519, 1.426, -2.931], [-4.557, 1.426, -2.931], [0.0, 1.469, -1.897], [-3.038, 1.469, -1.897], [-1.519, 4.288, -1.087], [-4.557, 4.288, -1.087], [0.0, 3.079, -1.02], [-3.038, 3.079, -1.02], [0.0, 5.69, -0.913], [-3.038, 5.69, -0.913], [-1.519, 4.504, 0.913], [-4.557, 4.504, 0.913], [-1.519, 1.308, 1.02], [-4.557, 1.308, 1.02], [0.0, 0.099, 1.087], [-3.038, 0.099, 1.087], [-1.519, 2.918, 1.897], [-4.557, 2.918, 1.897], [0.0, 2.961, 2.931], [-3.038, 2.961, 2.931], [0.0, 5.772, 3.02], [-3.038, 5.772, 3.02], [-4.557, 0.006, 4.054], [-1.519, 0.006, 4.054], [0.0, 2.826, 4.864], [-3.038, 2.826, 4.864], [-4.557, 1.616, 4.931], [-1.519, 1.616, 4.931], [-4.555, 4.222, 5.029], [-1.516, 4.222, 5.031], [0.006, 3.047, 6.874], [-3.036, 3.048, 6.871], [-3.034, 5.661, 6.929], [-6.068, 5.66, 6.933], [-4.551, 4.456, 7.025], [-1.513, 4.458, 7.031], [-6.065, 1.449, 7.836], [-3.036, 1.45, 7.831], [-1.514, 1.441, 8.859], [-4.548, 1.439, 8.881], [-4.542, 4.374, 8.959], [-1.508, 4.379, 8.966], [-6.057, 4.363, 9.994], [-3.03, 4.386, 10.006], [-1.52, 1.527, 10.781], [-4.54, 1.538, 10.819], [-3.025, 2.761, 10.863], [-0.002, 2.742, 10.854], [-6.06, 0.114, 11.02], [-3.003, 0.128, 11.037], [-1.475, 1.347, 12.744], [-4.522, 1.46, 12.83], [-6.016, 0.03, 13.156], [-3.062, 0.153, 13.284], [-4.424, 3.59, 13.309], [-1.142, 2.838, 13.914], [-1.366, 4.863, 14.216], [-4.606, 5.609, 14.615], [-4.911, 1.754, 15.204], [-2.95, 4.524, 15.53], [-5.865, 4.549, 15.685], [-2.345, 1.628, 15.909], [-4.14, 3.104, 17.526], [-1.069, 0.181, 17.549], [-1.063, 3.095, 17.468], [-4.116, 0.261, 17.568], [-2.583, 4.549, 19.187], [-5.632, 4.555, 19.211], [-2.584, 1.657, 19.276], [-5.636, 1.656, 19.294], [-4.098, 3.125, 21.081], [-1.076, 3.126, 21.116], [-4.101, 0.179, 21.083], [-1.078, 0.179, 21.094], [-5.617, 1.649, 22.831], [-2.59, 1.65, 22.874], [-5.621, 4.556, 22.938], [-2.593, 4.556, 22.962], [-4.108, 3.084, 24.709], [-1.06, 3.084, 24.696], [-4.109, 0.216, 24.716], [-1.06, 0.215, 24.693], [-5.628, 1.65, 26.621], [-2.578, 1.651, 26.596], [-5.628, 4.552, 26.552], [-2.577, 4.553, 26.55], [-1.046, 0.2, 28.405], [-4.121, 0.202, 28.378], [-1.044, 3.097, 28.402], [-4.119, 3.097, 28.385]]}}], "notes_on_the_results": {"notes": ["in cell 1 one or more of the contact's atoms have at least four O neighbours, as in their oxide, which the mixed layer's thickness can miss; the barrier is that of this reacted interface", "at electron barriers under 0.31 eV the Fermi level is inside r²SCAN's own conduction band, whose electrons may hold the barrier up", "in its cell the two crystals have mixed, so the interface isn't abrupt: the barrier there is that of the mixed layer found, and not of the contact's own crystal and face, and the interface energy includes the heat of that reaction, as far as this thin cell and short search let it go", "the search could add or remove atoms at the chemical potentials given, as if from a reservoir, and the interface energy includes what that gained; had the two crystals been their only source, with pure elements left over, the same cells would give −1.56 J/m², or less if those elements reacted in turn", "the valence edge is the highest level on the k-mesh, without spin–orbit coupling, so the gap and the hole barrier may be a little over this method's converged values"]}, "run_times": ["structure search with the learned potential PET-MAD (131 atoms): 787 s on 16 vCPUs (AMD EPYC).", "r²SCAN relaxation (131 atoms): 145 s on 16 vCPUs (AMD EPYC).", "r²SCAN single point (131 atoms): 487 s on 16 vCPUs (AMD EPYC)."]}